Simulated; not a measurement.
{"step": "H2* → 2 H*", "face": "HfSi(210)", "about": "Part of a network of reactions for the thermal atomic layer deposition of HfSi on itself. The slab was cut from the crystal at rev-vdW-DF2's lattice (a = 6.878, b = 3.778, c = 5.234 Å), and is 6.0 Å thick, with its lowest 42% of atoms held and Si outermost. In rev-vdW-DF2 it had the lowest surface energy of 39 endings of 9 low-index faces that aren't polar, each in its smallest cell, at chemical potentials midway between those of the film's equilibria with its two neighbouring solids. In rev-vdW-DF2's tests of this slab with Cl, CO and an adatom, a finer k-mesh than the energies' moved an energy of adsorption by up to 0.004 eV (0.2%), a wider cell (where the site was the same) by 0.009 eV (0.5%), and more held layers by 0.07 eV (4.1%), where the percentages are of those energies' mean size.", "method": "Plane-wave PAW DFT in our DFT code. rev-vdW-DF2 made the structures and vibrations, from starts that learned potentials proposed, and r²SCAN+rVV10, optB88-vdW and RPBE are single points on those structures. optB88-vdW is close kin to rev-vdW-DF2, so their agreement shows little, and RPBE has no dispersion, so it binds large fragments too weakly. A star marks what is adsorbed. Each fragment is alone in its cell on a clean face, where a film that grows is crowded and rough. Energies are electronic, with no zero-point energy unless they say so. The slab is Hf24Si24, with its lowest 20 atoms held, in a cell of 1.07 nm² by 20 Å, with a dipole correction. Its k-mesh is 2×2 shifted for structures and 3×3 for energies, which are extrapolated from a Gaussian smearing of 0.2 eV. Each energy had a search for lower electronic states. rev-vdW-DF2's also tested for a magnet, and the other methods have spin only where it found one. Wavenumbers are with the slab held still, so by the reduced mass the stretch of a bond to one of its atoms is too low, by up to about half where that atom is much the lighter. Reactants and products are each at their lowest found, and apart, from runs that aren't among those timed here. For a metal complex that any cycle doses, a whole silane, H2, O2, O3 and N2O, that is only among the forms in which it lands from the gas. Free molecules and solids were relaxed in rev-vdW-DF2 too, in cells and meshes of their own, and each method has one cutoff for them and the slab. Atoms count as bonded within 1.22 times the sum of their covalent radii plus 0.1 Å, and hollows of different stacking aren't told apart.", "search": "The learned potential PET-MAD began 18 scans and 40 guesses with the bonds half made, and refined the lowest, which it also tried at 24 other places. Another learned potential climbed from 32 copies of the lowest tops. DFT tried 4 of the lowest paths, and a lower one may exist. Moves between sites and conformers are taken to be faster than the step. One calculator jumped between all these structures, which is the likely cause of any warning on its trajectory's energy.", "known_errors": ["Against 15 barriers of small molecules on Ru, Rh, Ir and NiAl, derived from measurements (three are those of functionals that match molecular beams, one of them RPBE), the mean absolute error was 0.41 eV (46% of the mean size) in rev-vdW-DF2, 0.50 (55%) in r²SCAN+rVV10, 0.35 (39%) in optB88-vdW and 0.16 (18%) in RPBE. On average rev-vdW-DF2 put the 7 from the gas 0.56 eV (77%) too low, the 5 splittings on the surface 0.29 eV (31%) too low and the 3 recombinations 0.28 eV (22%) too high. In rev-vdW-DF2, 29 differences between them of over 0.2 eV (0.87 on average) were 58% off, and 86% had the right sign. So rev-vdW-DF2 missed our pass mark (0.2 eV and 25%, with differences under 50% off and 85% right in sign). RPBE met it. Trends between faces are barely tested. No measured case had a halogen, a precursor or a large ligand, or was on Mo or a silicide.", "A random 162 steps were searched again on PET-MAD alone, about three times as hard and from another seed. In rev-vdW-DF2 its top was over 0.1 eV lower (about 14% of a typical barrier) in 24, and that much higher in 11. Only 10 of the lower ones were converged saddles that lead to the products, and those were at most 0.5 eV lower.", "As a test of the program alone, VASP made r²SCAN+rVV10 single points on the same structures for 1099 steps of smaller fragments without spin. Its barriers differed from our DFT code's by a mean 0.004 eV (0.6% of their mean size), and by at most 0.03."], "outcome": "The top is a saddle that was converged on DFT's forces, with a negative curvature along its mode. DFT relaxations from its two sides gave the structures before and after it. Those could stop at 0.05 eV/Å, so either may be a shelf and no true minimum.", "top_above_the_reactants_eV": {"rev-vdW-DF2": 0.58, "r²SCAN+rVV10": 0.61, "optB88-vdW": 0.62, "RPBE": 0.65, "range": "0.07 eV, 11% of their mean size (0.04 eV without RPBE)"}, "top_above_the_free_molecule_eV": {"rev-vdW-DF2": 0.2, "r²SCAN+rVV10": 0.17, "optB88-vdW": 0.25, "RPBE": 0.47, "range": "0.30 eV, 110% of their mean size (0.08 eV without RPBE)", "signs": "agree"}, "reaction_energy_eV": {"rev-vdW-DF2": -0.09, "r²SCAN+rVV10": -0.1, "optB88-vdW": -0.05, "RPBE": 0.03, "range": "0.13 eV, of values near zero (0.05 eV without RPBE)", "signs": "too near zero to tell"}, "rates": {"about": "By transition-state theory, at kT/h over the highest in free energy of the top and the two sides, with no tunnelling, diffusion or count of equivalent paths. Where two fragments meet, a constant is per site, and is to be multiplied by both coverages. The adsorbate's atoms vibrate harmonically on a rigid slab, with imaginary modes and those under 50 cm⁻¹ raised to that, which understates the entropy of what is loosely bound.", "°C": [200, 300, 400], "forward": {"rev-vdW-DF2_zero_point_change_to_the_top_eV": -0.11, "rev-vdW-DF2_prefactor_over_the_top_at_300_°C_per_s": "2.9e+12", "log10_rate_constant_per_s": {"rev-vdW-DF2": [7.4, 8.3, 8.9], "r²SCAN+rVV10": [7.2, 8.1, 8.7], "optB88-vdW": [7.1, 8.0, 8.7], "RPBE": [6.7, 7.7, 8.4], "range": [0.7, 0.6, 0.5], "range_without_RPBE": [0.3, 0.3, 0.2]}}, "backward": {"rev-vdW-DF2_zero_point_change_to_the_top_eV": -0.06, "rev-vdW-DF2_prefactor_over_the_top_at_300_°C_per_s": "1.2e+13", "log10_rate_constant_per_s": {"rev-vdW-DF2": [6.5, 7.7, 8.6], "r²SCAN+rVV10": [6.1, 7.4, 8.3], "optB88-vdW": [6.6, 7.8, 8.6], "RPBE": [7.1, 8.2, 9.0], "range": [1.0, 0.8, 0.7], "range_without_RPBE": [0.5, 0.4, 0.3]}}, "from_the_gas": {"about": "Of an ideal gas that is trapped at every collision, and then either leaves or takes this step, on 15 sites a nm².", "collisions_per_site_and_s_at_10_Pa": [57000.0, 52000.0, 48000.0], "log10_chance_per_collision": {"rev-vdW-DF2": [-3.6, -3.3, -3.0], "r²SCAN+rVV10": [-3.3, -3.0, -2.8], "optB88-vdW": [-4.1, -3.7, -3.4], "RPBE": [-6.5, -5.6, -5.0], "range": [3.2, 2.6, 2.2], "range_without_RPBE": [0.8, 0.7, 0.6]}}}, "in_rev-vdW-DF2": {"apart": {"H2*": "H to 1 Hf (×2)", "H*": "H to 2 Hf"}, "along_the_path": {"before": {"eV_against_the_top_on_the_structures_mesh": -0.59, "parting_H1–H2_Å": 0.79, "bonded": "H to 1 Hf (×2)"}, "top": {"eV_against_the_top_on_the_structures_mesh": 0.0, "parting_H1–H2_Å": 1.29, "bonded": "H to 1 Hf; H to 2 Hf"}, "after": {"eV_against_the_top_on_the_structures_mesh": -0.22, "parting_H1–H2_Å": 2.37, "bonded": "H to 1 Hf; H to 2 Hf and 1 Si"}}, "at_the_top": {"bonds_to_the_slab_Å": {"H1–Hf(s)": [1.91], "H2–Hf(s)": [1.95, 2.3]}, "bader_charge_e": -0.65, "bader_charges_e": {"H1": -0.35, "H2": -0.29}, "work_function_eV": {"clean": 4.4, "with_it": 4.62}, "d_band_centre_of_the_bonded_atoms_when_clean_eV": 1.43, "largest_move_of_a_slab_atom_Å": 0.14, "wavenumbers_cm-1": "993i 366 528 618 1366 1541", "structure_Å": "H1 0.00 0.00 1.44; H2 -0.55 -0.84 0.64; Hf(s) 0.02 0.76 -0.31; Hf(s) -2.07 -1.71 -0.85"}}, "run_times": ["a search for a fragment's poses with the learned potential PET-MAD (50 atoms): 146 s on 16 vCPUs (AMD EPYC).", "a search for a step's saddles with the learned potential PET-MAD (50 atoms): 284 s on 16 vCPUs (Intel Xeon).", "rev-vdW-DF2 search for a saddle and its ends in our DFT code, with the learned potential PET-MAD choosing the steps, 2 runs (50 atoms): 519 to 552 s each on 16 vCPUs (AMD EPYC, Intel Xeon).", "rev-vdW-DF2 relaxation of a slab in our DFT code (48 atoms): 69 s on 16 vCPUs (Intel Xeon).", "rev-vdW-DF2 single point on a slab in our DFT code, with a search for lower electronic states, 3 runs (48 to 50 atoms): 19 to 487 s each on 16 vCPUs (AMD EPYC, Intel Xeon).", "r²SCAN+rVV10 single point on a slab in our DFT code, with a search for lower electronic states, 2 runs (48 to 50 atoms): 95 to 219 s each on 16 vCPUs (Intel Xeon).", "optB88-vdW single point on a slab in our DFT code, with a search for lower electronic states, 2 runs (48 to 50 atoms): 36 to 57 s each on 16 vCPUs (Intel Xeon).", "RPBE single point on a slab in our DFT code, with a search for lower electronic states, 2 runs (48 to 50 atoms): 28 to 48 s each on 16 vCPUs (AMD EPYC, Intel Xeon).", "searches for saddles and their ends with a learned potential, and not DFT (50 atoms): 27 s on one shared H100.", "rev-vdW-DF2 force constants of an adsorbate by finite differences in our DFT code (50 atoms): 313 s on 16 vCPUs (Intel Xeon)."]}